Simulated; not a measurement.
{"formula": "RbSr2BiO5", "space_group": "Immm", "property": "spin–orbit splittings at the band edges", "method": {"name": "r²SCAN with spin–orbit coupling", "program": "dft", "known_error": "In our tests on 11 semiconductors with no atom heavier than tellurium, r²SCAN's split-off energies were typically 5% under the measured ones (in Carrier and Wei, arXiv:cond-mat/0403409), while its gaps are usually too narrow, and its spin splittings have had only one test against measurement (Sakano et al., arXiv:1205.3005)."}, "notes": ["The bands, and so the gap, were made self-consistent with spin–orbit coupling, with no atom moved.", "The crystal has an inversion, which with time reversal keeps every level twofold, so no band's spins are split.", "Coordinates of k are in the reciprocal axes of the conventional cell.", "The remaining notes are on the crystal's structure and ground state.", "The gap in r²SCAN is typically 20 to 30% too narrow, by our tests."], "structure": {"cell": {"a": 4.234, "b": 6.323, "c": 11.595}, "sites": [["Rb", "2a", 0, 0, 0], ["Sr", "4j", 0.5, 0, 0.2779], ["Bi", "2c", 0.5, 0.5, 0], ["O", "2d", 0.5, 0, 0.5], ["O", "8l", 0, 0.2202, 0.3642]], "relaxed_in": "r²SCAN", "starting_structure": "a calculated one from the Alexandria database"}, "values": {"r²SCAN_gap_without_the_coupling_eV": 1.81, "r²SCAN_gap_with_the_coupling_eV": 1.85, "valence_top_at": "near k = (0.28, 0, 1)", "conduction_bottom_at": "Γ", "valence_spin_splitting_meV": 0, "valence_spin_splitting_coefficient_α_eV_Å": 0, "conduction_spin_splitting_meV": 0, "conduction_spin_splitting_coefficient_α_eV_Å": 0}, "ground_state": {"method": "r²SCAN", "program": "dft", "energy_above_hull_meV_per_atom": 0, "magnetic_order": "none"}, "notes_on_the_results": {"notes": ["Without the coupling, neither edge is a threefold level that lies clear of the other bands, so no split-off energy is given."]}, "run_times": {"this_property": ["r²SCAN+SOC single point with band energies (9 atoms, 72 k-points, with a search for the band edges over many further k-points): 5 s on 16 vCPUs (AMD EPYC)."]}}